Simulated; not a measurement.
{"formula": "CdP2", "space_group": "P4_32_12", "property": "point defect", "of": {"defect": "Cd vacancy"}, "method": {"name": "HSE06 supercell at one k-point, with the atoms held where r²SCAN left them after a search in PBEsol, and corrected for its size", "program": "VASP 6.6.1, with our DFT code for the band gap and the permittivities, and pydefect 0.10.1 for the correction", "known_error": "This sort of defect wasn't checked systematically, but donors' levels deeper than 0.1 eV were 0.3 eV from measured ones on average, and anion vacancies' 0.5 eV."}, "notes": ["Charges from +2 to −2 were calculated, in a supercell of 96 atoms whose images lie 10.6 Å apart. There, at one mean-value k-point, away from Γ, VASP relaxed 15 defect structures with PBEsol, and then, with r²SCAN, the best at each charge that the defect held. A relaxation stops, often at its first step in the second functional, once it is predicted to gain under 4 meV more in the first or 8 meV in the second, and that gain is counted. One that runs out of steps may have up to 50 meV left. The size correction (after Kumagai and Oba) uses a static permittivity of 10.4 to 10.8 by axis.", "Each charge's spin was chosen in PBEsol, at a k-point that splits degenerate levels, so a higher one may be the true one.", "The remaining notes are on the crystal's structure and ground state.", "The gap in r²SCAN is typically 20 to 30% too narrow, by our tests."], "caution": "Some of these results are doubtful; see the notes after them.", "structure": {"cell": {"a": 5.317, "c": 19.838}, "sites": [["Cd", "8b", 0.1264, 0.3477, 0.2016], ["P", "8b", 0.0202, 0.0231, 0.626], ["P", "8b", 0.1925, 0.7147, 0.4348]], "relaxed_in": "r²SCAN", "starting_structure": "a calculated one from the Materials Project"}, "values": {"host_band_gap_eV": 2.14, "stable_charges": [1, 0, -1, -2], "further_charges_may_be_stable": true, "transition_levels": [{"charges": "+1/0", "above_valence_band_eV": null, "below_conduction_band_eV": null}, {"charges": "0/-1", "above_valence_band_eV": 0.5, "below_conduction_band_eV": 1.64}, {"charges": "-1/-2", "above_valence_band_eV": 0.75, "below_conduction_band_eV": 1.39}]}, "ground_state": {"method": "r²SCAN", "program": "our DFT code", "energy_above_hull_meV_per_atom": 0, "magnetic_order": "none"}, "notes_on_the_results": {"notes": ["VASP then ran HSE06 on five of the defect's structures and on the perfect cell, with the atoms held. Those are the states that were stable in r²SCAN or might become so, and the hybrid hasn't tested any other charge. The valence-band top is the perfect cell's highest level, moved by r²SCAN's step from its k-point to the true top, and the gap of 2.1 eV is HSE06's by our DFT code.", "A carrier that is widely spread in r²SCAN isn't shown to be localised in the hybrid. In so small a cell its exchange with itself and the size correction then make its level too deep, so that isn't settled.", "As the Fermi level rises through the gap, the defect's charge goes from +1 to 0, then −1, then −2. (+1/0) isn't settled, and came out 0.20 eV above the valence-band top and 1.94 eV below the conduction-band bottom. (0/−1) lies 0.50 eV above the valence-band top and 1.64 eV below the conduction-band bottom. (−1/−2) lies 0.75 eV above the valence-band top and 1.39 eV below the conduction-band bottom.", "Counting from the valence-band top, the study from r²SCAN's energies, in the same gap, has (+1/−1) at 0.28 eV; (−1/−2) at 0.84 eV. Not all of that study's levels are settled.", "At a charge of 0, with two unpaired electrons and 42% of the atoms' spin on two P, its 4 nearest P (at first 2.55 to 2.60 Å away) move about 0.05 Å inwards. At a charge of −1, with one unpaired electron and 41% of the atoms' spin on two P, its 4 nearest P (at first 2.55 to 2.60 Å away) move about 0.15 Å inwards. At a charge of +1, with one unpaired electron and 54% of the atoms' spin on three P, its 4 nearest P (at first 2.55 to 2.60 Å away) move by up to 0.1 Å outwards and 0.1 Å inwards. At a charge of −2, its 4 nearest P (at first 2.55 to 2.60 Å away) move about 0.2 Å inwards.", "The study in r²SCAN has these doubts, which the hybrid hasn't tested. Two or more of the vacancy's holes can bond the anions around it in many ways, and the search began from few of those. In our tests on cations' vacancies a wider one lowered some states by over 1 eV, and changed the stable charges of 25 of 38, mostly by adding a positive one low in the gap. So at the charges that hold that many holes the energy may be too high, and a stable charge or a level may be missing or wrong."]}, "run_times": {"this_property": ["Our DFT code, r²SCAN single point (24 atoms, 18 k-points): 18 s on 4 vCPUs (AMD EPYC).", "Our DFT code, HSE06 single point with band energies (24 atoms, 18 k-points, bands at 4 k-points): 2.9 min on 16 vCPUs (AMD EPYC).", "Our DFT code, r²SCAN single point with band energies (24 atoms, 36 k-points, bands at 4 k-points): 22 s on 4 vCPUs (AMD EPYC).", "Our DFT code, r²SCAN DFPT Γ-point phonons, permittivity and Born charges with their ground state (24 atoms, 32 k-points, further k-points of its own for the field's response): 2.2 min on 16 vCPUs (AMD EPYC).", "pydefect, finite-size charge corrections, 19 runs: 2 to 4 s each on 4 vCPUs, summing to 52 s.", "Its runs, timed or not, include those on the perfect crystal, and the semilocal search for the defect's structures."]}}